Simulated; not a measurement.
{"formula": "Sn3SbF9", "space_group": "Pbcm", "property": "Bader charges", "method": {"name": "r²SCAN, with Bader's analysis of the density", "program": "our DFT code", "known_error": "In our tests on over 100 crystals, our DFT code's and VASP's mean charges of an element differed by 0.01 e in the median, and by about 0.3 e at most, in perchlorates, where our DFT code's match a calculation with all the electrons."}, "notes": ["A Bader charge is not an oxidation state: in a salt it's usually smaller, and in an alloy it also counts how the atoms share the space.", "Our own script averages the atoms' charges, and gives any maximum of the density on a bond between two like atoms of a non-metal or metalloid to those atoms.", "The values leave out spin–orbit coupling.", "The remaining notes are on the crystal's structure and ground state.", "The gap of a halide in r²SCAN is typically 25 to 35% too narrow, by our tests."], "values": {"mean_charges_e": {"Sn": 1.62, "Sb": 2.23, "F": -0.79}, "mean_basin_volumes_Å3": {"Sn": 23.5, "Sb": 18.6, "F": 15.3}}, "structure": {"cell": {"a": 4.699, "b": 9.237, "c": 20.9}, "sites": [["Sn", "4c", 0.056, 0.25, 0], ["Sn", "8e", 0.4845, 0.5138, 0.1206], ["Sb", "4d", 0.0644, 0.7465, 0.25], ["F", "4d", 0.173, 0.4184, 0.25], ["F", "8e", 0.1979, 0.0432, 0.0519], ["F", "8e", 0.2154, 0.172, 0.1854], ["F", "8e", 0.2276, 0.6305, 0.6597], ["F", "8e", 0.3847, 0.1781, 0.5605]], "relaxed_in": "r²SCAN", "starting_structure": "a calculated one from the Materials Project"}, "ground_state": {"method": "r²SCAN", "program": "our DFT code", "energy_above_hull_meV_per_atom": 2, "magnetic_order": "none"}, "run_times": {"this_property": ["Our DFT code, r²SCAN single point with Bader charges (52 atoms, 40 k-points): 66 s on 16 vCPUs (AMD EPYC)."]}}